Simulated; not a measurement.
{"formula": "Sr3CaCuCo3O12", "space_group": "Pm", "property": "relaxed structure and formation energy", "method": {"name": "r²SCAN+U (U = 2.3 eV on Co)", "program": "dft", "known_error": "On oxides and halides with a U in our tests, it missed measured formation enthalpies by 0.03 eV per atom and volumes by 1% on average. Its competing phases and elements may have used any of our builds. Put on one zero, their energies agreed within 0.13 meV per atom in nine of ten, but about one magnetic run in fifty ended in another state."}, "notes": ["DFT took every step of the relaxation. No distortion of lower symmetry was looked for, except any that an order of spins or orbitals brings, so the crystal may be unstable against one.", "The hull is built from a list of measured and predicted phases of these elements, in the same method. Most of those were relaxed by a learned potential and then loosely by DFT, which in a few left the potential's cell as it was.", "The energies of the metals with a U, and of O₂, F₂ and Cl₂, each have a shift that is fitted to measured formation enthalpies.", "The states at the Fermi level are averaged over about 0.1 eV.", "A label such as Sr1 counts that element's sites, in the structure's order.", "r²SCAN binds monovalent Cu in oxides too weakly against divalent Cu and the metal, by about 0.1 eV for each Cu atom in our test against measurement. So it makes Cu₂O unstable against CuO and Cu, though the real one is stable.", "r²SCAN+U can choose the wrong magnetic order, or give one to a crystal that really has none.", "With a U, an order of the d orbitals can distort a crystal far more than it really does."], "caution": "Some of these results are doubtful; see the notes after them.", "values": {"formation_energy_eV_per_atom": -1.807, "energy_above_hull_meV_per_atom": 103, "band_gap_eV": 0.0, "states_at_fermi_level_per_eV_per_atom": 0.26, "unenhanced_sommerfeld_coefficient_mJ_per_K2_per_mol_of_atoms": 0.61, "density_g_per_cm3": 5.51, "volume_Å3_per_atom": 11.08, "magnetic_order": "ferromagnetic", "kind_of_order_is_decided_in_this_method": true, "net_moment_μB_per_formula_unit": 7.78, "dimensions_of_bonding": 3, "is_polar": true, "nearest_neighbours_Å": {"Co–O": 1.79, "Cu–O": 1.92, "Ca–O": 2.39, "Sr–O": 2.47}, "neighbours": {"Sr1, Sr3, Sr4 and Sr5": "12 O at 2.47 to 2.96 Å [SrO₁₂ cuboctahedron]", "Sr2 and Sr6": "12 O at 2.50 to 3.11 Å [SrO₁₂ cuboctahedron]", "Ca1": "10 O at 2.41 to 2.79 Å [2 more O at 3.11 Å]", "Ca2": "12 O at 2.39 to 2.88 Å [CaO₁₂ cuboctahedron]", "Cu": "6 O at 1.92 to 1.99 Å [CuO₆ octahedron]", "Co1 and Co2": "6 O at 1.82 to 2.02 Å [CoO₆ octahedron, uneven bonds]", "Co3": "6 O at 1.79 to 1.96 Å [CoO₆ octahedron]", "O1 and O6": "2 Cu at 1.92 to 1.93 Å (174 to 179° apart), 1 Ca at 2.53 to 2.58 Å and 3 Sr at 2.63 to 2.81 Å", "O2, O3 and O5": "2 Co at 1.93 to 1.96 Å (158 to 169° apart), 1 Ca at 2.41 to 2.53 Å and 3 Sr at 2.56 to 3.11 Å", "O4": "2 Co at 1.94 Å (164° apart), 1 Ca at 2.50 Å and 3 Sr (1 at 2.51, 1 at 2.87 and 1 at 2.88 Å)", "O7 and O15": "2 Co at 1.80 to 2.00 Å (166 to 170° apart), 3 Sr at 2.50 to 2.80 Å and 1 Ca at 2.86 to 2.88 Å", "O8": "2 Co at 1.95 Å (163° apart), 3 Sr (1 at 2.47, 1 at 2.59 and 1 at 2.96 Å) and 1 Ca at 2.81 Å", "O9": "1 Co at 1.82 Å, 1 Cu at 1.96 Å (Co–O–Cu 175°), 2 Ca at 2.63 and 2.69 Å and 2 Sr at 2.64 and 2.78 Å", "O10": "1 Co at 1.83 Å, 1 Cu at 1.99 Å (Co–O–Cu 175°) and 4 Sr at 2.64 to 2.78 Å", "O11 and O16": "1 Co at 1.84 Å, 1 Cu at 1.95 to 1.96 Å (Co–O–Cu 174 to 176°), 1 Ca at 2.57 to 2.71 Å and 3 Sr at 2.63 to 2.81 Å", "O12": "2 Co at 1.79 and 2.02 Å (171° apart), 3 Sr (1 at 2.58, 1 at 2.66 and 1 at 2.85 Å) and 1 Ca at 2.79 Å", "O13": "2 Co at 1.93 and 1.95 Å (166° apart) and 4 Sr at 2.51 to 2.93 Å", "O14": "2 Co at 1.91 Å (158° apart), 1 Ca at 2.39 Å and 2 Sr at 2.58 and 2.85 Å"}, "shortest_distances_of_other_pairs_Å": {"Ca–Cu": 3.22, "Sr–Co": 3.27, "Ca–Co": 3.27, "Sr–Cu": 3.28, "Sr–Ca": 3.71, "Co–Co": 3.75, "Sr–Sr": 3.75, "Cu–Co": 3.78, "Cu–Cu": 3.84}, "lowest_mixture_of_other_formulas": [{"formula": "CaCo2O4", "space_group": "Pmmn", "share_of_atoms": 0.35, "formation_energy_eV_per_atom": -1.879, "structure_is_from": "the Materials Project"}, {"formula": "SrO2", "space_group": "C2/c", "share_of_atoms": 0.266, "formation_energy_eV_per_atom": -2.196, "structure_is_from": "OQMD"}, {"formula": "SrCu2O4", "space_group": "I4_1/a", "share_of_atoms": 0.175, "formation_energy_eV_per_atom": -1.552, "structure_is_by_analogy": true}, {"formula": "Sr6Co5O15", "space_group": "R3", "share_of_atoms": 0.118, "formation_energy_eV_per_atom": -2.112, "structure_is_from": "the Materials Project"}, {"formula": "SrCo3O6", "space_group": "C2", "share_of_atoms": 0.091, "formation_energy_eV_per_atom": -1.619, "structure_is_by_analogy": true}], "energy_above_that_mixture_meV_per_atom": 103}, "structure": {"cell": {"a": 7.581, "b": 7.697, "c": 7.597, "beta": 90.23}, "sites": [["Sr", "1a", 0, 0, 0], ["Sr", "1a", 0.003, 0, 0.4939], ["Sr", "1a", 0.5007, 0, 0.4992], ["Sr", "1b", 0.0062, 0.5, 0.4971], ["Sr", "1b", 0.503, 0.5, 0.0041], ["Sr", "1b", 0.5059, 0.5, 0.5014], ["Ca", "1a", 0.4898, 0, 0.0064], ["Ca", "1b", 0.0069, 0.5, 0.0046], ["Cu", "2c", 0.2524, 0.2504, 0.2494], ["Co", "2c", 0.2509, 0.25, 0.7521], ["Co", "2c", 0.7524, 0.25, 0.2473], ["Co", "2c", 0.7521, 0.2497, 0.7537], ["O", "1a", 0.2548, 0, 0.2514], ["O", "1a", 0.2753, 0, 0.75], ["O", "1a", 0.7254, 0, 0.7946], ["O", "1a", 0.7468, 0, 0.2126], ["O", "1b", 0.2247, 0.5, 0.7651], ["O", "1b", 0.2472, 0.5, 0.2362], ["O", "1b", 0.749, 0.5, 0.2792], ["O", "1b", 0.7688, 0.5, 0.7195], ["O", "2c", 0.2461, 0.242, 0.9911], ["O", "2c", 0.2591, 0.2577, 0.5112], ["O", "2c", 0.5102, 0.2462, 0.2349], ["O", "2c", 0.5161, 0.2669, 0.7597], ["O", "2c", 0.7443, 0.2199, 0.4993], ["O", "2c", 0.7711, 0.2931, 0.0002], ["O", "2c", 0.9879, 0.2294, 0.7434], ["O", "2c", 0.9947, 0.25, 0.256]], "relaxed_in": "r²SCAN+U (U = 2.3 eV on Co)", "before_relaxation": {"source": "a calculated one from the Materials Project", "space_group": "Pma2", "cell": {"a": 7.755, "b": 7.71, "c": 7.706}, "sites": [["Sr", "2c", 0.25, 0.2494, 0], ["Sr", "2c", 0.25, 0.2492, 0.4989], ["Sr", "2c", 0.25, 0.7504, 0.0002], ["Ca", "2c", 0.25, 0.7509, 0.4978], ["Cu", "2a", 0, 0, 0.2494], ["Co", "2a", 0, 0, 0.7476], ["Co", "2b", 0, 0.5, 0.2509], ["Co", "2b", 0, 0.5, 0.7478], ["O", "2a", 0, 0, 0.5062], ["O", "2a", 0, 0, 0.9918], ["O", "2b", 0, 0.5, 0.5018], ["O", "2b", 0, 0.5, 0.9976], ["O", "2c", 0.25, 0.5008, 0.7463], ["O", "2c", 0.25, 0.5019, 0.254], ["O", "2c", 0.25, 0.9958, 0.2555], ["O", "2c", 0.25, 0.9968, 0.7455], ["O", "4d", 0.002, 0.7471, 0.7455], ["O", "4d", 0.0029, 0.7432, 0.2533]]}}, "notes_on_the_results": {"notes": ["The crystal's relaxation began in space group Pma2 with 40 atoms in the primitive cell, and didn't keep that symmetry.", "Through its 12 O, each Sr shares faces with 2 to 6 Sr, 0 to 4 Ca, 2 Cu and 6 Co, an edge with 0 to 1 Ca, and corners with 4 to 12 Sr and 0 to 8 Ca. Through its 10 O, Ca1 shares faces with 5 Sr, 2 Cu and 2 Co, edges with 1 Sr and 4 Co, and corners with 8 Sr and 2 Ca. Through its 12 O, Ca2 shares faces with 6 Sr, 2 Cu and 6 Co, and corners with 8 Sr and 2 Ca. Through its 6 O, Cu shares faces with 6 Sr and 2 Ca, and corners with 2 Cu (Cu–O–Cu 174 to 179°) and 4 Co. Through its 6 O, Co1 shares faces with 6 Sr and 2 Ca, and corners with 2 Cu and 4 Co (Co–O–Co 167 to 171°). Through its 6 O, Co2 shares faces with 6 Sr and 1 Ca, an edge with 1 Ca, and corners with 2 Cu and 4 Co (Co–O–Co 158 to 166°). Through its 6 O, Co3 shares faces with 6 Sr and 1 Ca, an edge with 1 Ca, and corners with 6 Co (Co–O–Co 158 to 171°).", "Started from a learned potential's guess instead, DFT ends with 40 of the 80 atoms over 0.15 Å from the places that are given, by up to 0.63 Å for O, and with other spins. That is 12 meV higher for all 80 atoms together.", "The formation energy is relative to fcc Sr (ferromagnetic in r²SCAN, unlike the real metal; the moments lower that metal by about 8 meV per Sr atom), fcc Ca, fcc Cu, Co's fitted energy and O₂'s fitted energy.", "The SrO₂ in the mixture lies 9 meV per atom below a measured form, which is in space group I4/mmm (COD 1010114).", "No other structure of this formula was found to lie lower.", "Occupations of the d shells' natural orbitals, out of 1 for each spin, with U = 2.3 eV on Co: Co1, majority 1.00 × 3, 0.92, 0.82 and minority 0.99, 0.46, 0.27, 0.26, 0.23; Co2, majority 1.00 × 3, 0.84, 0.82 and minority 0.99, 0.49, 0.29, 0.27, 0.26; Co3, majority 1.00 × 3, 0.84, 0.78 and minority 0.99, 0.44, 0.31 × 2, 0.28.", "The electrons with a U may settle in several states, and this is the lowest that a search found in this cell. The orbitals with a U have less symmetry than the starting structure, and the atoms were free to follow.", "The crystal comes out as a metal with its U, which suits insulators: a U favours moments, and an order of charges or orbitals that would open a gap can be missed."]}, "run_times": {"relaxation_and_ground_state": ["The learned potential PET-OMat, first guess at the structure, which DFT may not use (40 atoms): 17 s on 4 vCPUs (AMD EPYC).", "r²SCAN+U single point, 192 runs: from 16 s (40 atoms, 54 k-points, light settings) to 9.8 min (80 atoms, 100 k-points, spin-polarised) on 16 vCPUs, summing to 5.0 h.", "r²SCAN+U search for the lowest filling of the orbitals (40 atoms, 8 k-points, spin-polarised, light settings): 5.4 min on 4 vCPUs (Intel Xeon).", "r²SCAN+U search for the lowest filling of the orbitals, 5 runs (spin-polarised, light settings): from 66 s (80 atoms, 4 k-points) to 14 min (40 atoms, 8 k-points) on 16 vCPUs, summing to 38 min.", "r²SCAN+U relaxation, 14 runs: from 2.3 min (40 atoms, 36 k-points, spin-polarised, 10 steps) to 13 min (80 atoms, 48 k-points, spin-polarised, 9 steps) on 16 vCPUs, summing to 90 min.", "r²SCAN+U single point, 7 runs (spin-polarised, light settings): from 88 s (40 atoms, 54 k-points) to 6.0 min (80 atoms, 36 k-points) on 16 vCPUs, summing to 24 min.", "r²SCAN+U single point with band energies (40 atoms, 200 k-points, bands at 134 k-points, spin-polarised): 7.1 min on 16 vCPUs (Intel Xeon).", "Together these used 122 vCPU-hours."]}}